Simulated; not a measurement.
{"formula": "Cs2Li2B2P4O15", "space_group": "P-1", "property": "orbital make-up of the electronic states", "method": {"name": "r²SCAN, with Löwdin's projections of the states", "program": "our DFT code", "known_error": "In our tests on 61 crystals, our DFT code and VASP agreed within 0.05 eV on a centre and 1 point on a share nine times in ten, but another choice of orbitals often changes a share by 10 to 60% of itself, and typically moves a centre by 0.1 eV, or by 0.3 for an early metal's d and 0.7 for a metal's p."}, "notes": ["Our DFT code projects the states on free atoms' orbitals, made orthogonal by Löwdin's method, and our own script averages over energy, so counts and shares are approximate.", "A shell's centre is the mean energy of the middle 80% of its filled states, over all its element's atoms, and its marks are the means around their 10% and 90% points. Its count includes its share of the bonds, so a formally empty shell has one too.", "What a shell has below the lowest energy that is counted, as in the 2s bands of N, O and F, is left out, so its count can be short.", "Energies are from the valence-band top, and states are counted down to −12 eV, or −17 for Cs 5p. A shell may have gaps between its marks, so its centre is a mean and needn't be a level. Weight in a distant band can pull a mark far out, and the centre too.", "The shares of the highest filled and the lowest empty state are means over any states that are degenerate with them. Those within 0.3 eV can differ, since a flatter band nearby can outweigh that state.", "The empty d shell of Cs isn't projected on, so the other atoms' shares take in part of that weight.", "These states are calculated without spin–orbit coupling, which would split Cs 5p.", "The remaining notes are on the crystal's structure and ground state.", "The gap in r²SCAN is typically 20 to 30% too narrow, by our tests."], "caution": "Some of these results are doubtful; see the notes after them.", "structure": {"cell": {"a": 7.074, "b": 7.817, "c": 13.988, "alpha": 86.57, "beta": 76.32, "gamma": 66.51}, "sites": [["Cs", "2i", 0.1004, 0.2404, 0.3483], ["Cs", "2i", 0.2816, 0.8159, 0.8638], ["Li", "2i", 0.2189, 0.2234, 0.0103], ["Li", "2i", 0.2854, 0.2553, 0.7773], ["B", "2i", 0.1366, 0.7192, 0.2835], ["B", "2i", 0.4616, 0.7554, 0.5094], ["P", "2i", 0.1672, 0.5791, 0.1065], ["P", "2i", 0.2642, 0.1109, 0.5963], ["P", "2i", 0.3477, 0.8419, 0.1271], ["P", "2i", 0.4864, 0.5253, 0.3566], ["O", "2i", 0.0328, 0.6764, 0.0367], ["O", "2i", 0.0192, 0.1944, 0.6264], ["O", "2i", 0.0386, 0.6665, 0.2147], ["O", "2i", 0.215, 0.9953, 0.0728], ["O", "2i", 0.2294, 0.8522, 0.2391], ["O", "2i", 0.2559, 0.371, 0.1065], ["O", "2i", 0.2998, 0.5465, 0.3094], ["O", "2i", 0.3135, 0.9516, 0.5207], ["O", "2i", 0.3188, 0.2643, 0.5324], ["O", "2i", 0.3295, 0.4595, 0.7153], ["O", "2i", 0.3659, 0.642, 0.0895], ["O", "2i", 0.3704, 0.0544, 0.6798], ["O", "2i", 0.3873, 0.6653, 0.4461], ["O", "2i", 0.4303, 0.1745, 0.8816], ["O", "2i", 0.4457, 0.6771, 0.6067]], "relaxed_in": "r²SCAN", "starting_structure": "a calculated one from the Materials Project"}, "values": {"filled_shells": {"Cs 5p": {"electrons_per_atom": 6.0, "centre_eV": -5.88, "lower_mark_eV": -6.3, "upper_mark_eV": -4.8}, "B 2p": {"electrons_per_atom": 1.1, "centre_eV": -6.97, "lower_mark_eV": -9.5, "upper_mark_eV": -3.6}, "P 3p": {"electrons_per_atom": 1.1, "centre_eV": -5.43, "lower_mark_eV": -8.8, "upper_mark_eV": -2.0}, "O 2p": {"electrons_per_atom": 5.0, "centre_eV": -2.98, "lower_mark_eV": -7.6, "upper_mark_eV": -0.6}}, "shares_within_0.3_eV_of_the_valence_band_top_percent": {"O 2p": 97, "the rest": 2}, "shares_within_0.3_eV_of_the_conduction_band_bottom_percent": {"O 2p": 3, "P 3p": 1, "the rest": 96}, "shares_of_the_highest_filled_state_percent": {"O 2p": 98, "the rest": 2}, "shares_of_the_lowest_empty_state_percent": {"O 2p": 1, "P 3p": 1, "the rest": 98}}, "ground_state": {"method": "r²SCAN", "program": "our DFT code", "energy_above_hull_meV_per_atom": 0, "magnetic_order": "none"}, "notes_on_the_results": {"notes": ["The highest energy at which Cs 5p holds most of the states is −5.60 eV, with no empty range between that and the next filled states.", "The rest of the states lies in shells that aren't named, such as most elements' outer s, or in no orbital, as between the atoms. At the conduction-band bottom it is so large that the named shells are a poor description. Most metals' empty p shells aren't projected on, so their neighbours' counts and shares take in part of that weight."]}, "run_times": {"this_property": ["Our DFT code, r²SCAN single point with density of states (50 atoms, 48 k-points, 288-point k-mesh for the density of states): 3.4 min on 16 vCPUs (AMD EPYC)."]}}